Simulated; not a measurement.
{"formula": "MnHfTiO6", "space_group": "P4_2nm", "property": "altermagnetism and spin splitting", "method": {"name": "r²SCAN+U (U = 1.7 eV on Mn and 1.4 eV on Ti)", "program": "dft", "known_error": "Its classing of a given order agreed with a second analysis for all 137 antiferromagnets in our tests, so it is as sure as the calculated order and structure."}, "notes": ["These values belong to the calculated collinear order, which may well not be the real one, and another order would have others.", "In the calculated order, spins are opposed in half of the Mn–Mn pairs at 4.62 Å and in half at 5.59 Å. The real crystal's pattern can be another.", "The values leave out spin–orbit coupling.", "The remaining notes are on the crystal's structure and ground state.", "In our tests on oxides, the gap in r²SCAN with a U missed measured ones by 0.5 eV on average, and was about as often too wide as too narrow.", "r²SCAN+U can choose the wrong magnetic order, or give one to a crystal that really has none."], "structure": {"cell": {"a": 4.616, "c": 9.071}, "sites": [["Mn", "2a", 0, 0, 0], ["Hf", "2a", 0, 0, 0.3322], ["Ti", "2a", 0, 0, 0.666], ["O", "4c", 0.1836, 0.1836, 0.8376], ["O", "4c", 0.1976, 0.1976, 0.1558], ["O", "4c", 0.2052, 0.2052, 0.5078]], "relaxed_in": "r²SCAN+U (U = 1.7 eV on Mn and 1.4 eV on Ti)", "starting_structure": "a calculated one from the Alexandria database"}, "values": {"is_altermagnet": false, "largest_spin_moment_within_a_sphere_μB": 2.62, "best_other_order_less_best_altermagnet_meV_per_magnetic_atom": -4.6}, "ground_state": {"method": "r²SCAN+U", "program": "dft", "energy_above_hull_meV_per_atom": 58, "magnetic_order": "antiferromagnetic"}, "notes_on_the_results": {"notes": ["It isn't an altermagnet, since a translation takes one spin's atoms to the other's, which makes the two spins' bands the same at every k-point. Of the orders that were searched, the best altermagnet lies 4.6 meV per Mn higher. That compares the best order of each sort on the structure and k-points of the search's rougher runs, and so leaves out what each gains by relaxing."]}}